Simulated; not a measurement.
{"what": "Modifying a surface, as before an etch: added H, on bare W(110)", "coverage": "12 H atoms in the cell, which is 14.2 per nm², or 1 for each (1×1) cell of the unreconstructed face", "series": "The coverage changes, through 1, 3, 4, 6, 9, 12, 18 and 24 in the cell.", "method": "Plane-wave PAW DFT in our DFT code, with a smooth cutoff centred on 570 eV, a shifted 4×4 mesh, a dipole correction, and Gaussian smearing of 0.2 eV, extrapolated to zero. Slabs and gases were relaxed in r²SCAN+rVV10. RPBE and rev-vdW-DF2 are single points on the r²SCAN+rVV10 structures and lattice, and of those only rev-vdW-DF2 has dispersion. The cell keeps the untreated lattice, so a modified layer can be strained. Energies have no zero-point, thermal or spin–orbit terms, and none is a barrier. Each slab's energy had a search for lower electronic states, spin-polarised ones included. Each gas is the lowest of a few shapes, in each functional's own lowest spin, which needn't be the measured ground state.", "starting_surface": "W₆₀, over 84.8 Å². The slab was cut from the bulk crystal, with 5 atomic layers. The lowest 2 are held at the bulk's places.", "search": "Basin hopping with short anneals, on the learned potentials PET-MAD-XS and PET-MAD-S (1.6), which have no spin, tried 22,470 structures, with the added atoms on the surface, in its bonds and beneath it. The lowest structures with other added elements were also tried here, first on a learned potential. The surface's own atoms could move, but none was added or lost. A structure didn't count if a molecule had come off (but for a hydride that hydrogen bonds hold), if two like added atoms had bonded, if one lay among the held atoms, or if it stood over 6 Å above the starting top. DFT calculated 16 of them and relaxed 2, with PET-MAD-S choosing the optimiser's steps. DFT ranked them without spin, apart from the few that had a search for lower states. The lowest in this cell needn't be the real surface's form, nor one that it can reach.", "known_errors": "This kind's check against measurements passed for structures, and missed for energies and levels. In r²SCAN+rVV10, 25 bond lengths of adatoms on metals, Si and Ge were off by a mean 1.3% (0.03 Å), and the commonest site was right in all 30 layers, though for I on Ni(100) the lowest structure was a rebuilt one, and not the measured overlayer. It overbound H, O, Cl and I on metals by a mean 12% of the bond to the free atom (0.41 eV in 14 cases, against a mark of 8%), and by 28% in the four with a halogen. On those 14, rev-vdW-DF2 erred by 12% and RPBE by 5%. They take the lowest calculated coverage, which can be below the measured one. In r²SCAN+rVV10, eight changes of a work function, ionisation energy or electron affinity were off by a mean 38% (0.51 eV, against a mark of 25%), and 11 of 12 measured signs were right. The largest error was 87% (2.6 eV), for O on diamond, where the search found a rebuilt layer that the real surface needn't have. Against nine measured enthalpies of reactions among main-group gases, the bare electronic energies were off by a mean 2% (0.16 eV) in r²SCAN+rVV10, 8% in RPBE, 5% in rev-vdW-DF2 and 2% in HSE06. Against four of tungsten's fluorides, which also lack spin–orbit coupling, r²SCAN+rVV10 overbound by a mean 7% (0.9 eV). Removal energies haven't been checked against measurements, and aren't etch rates. They can jump by several eV between coverages, with how well the hole heals. Of about 1,600 whose remaining atoms another calculation also reached, a fifth were over 10% lower with the rest in its lowest known form. RPBE's removal energies can be far below the others'. In one test each on Si, TiN and HfO₂, relaxing the slabs in RPBE at its own volume raised them by 1, 5 and 19% (up to 0.65 eV), which closed under a fifth of that difference. A second search, twice as hard and from another seed, ended over 0.05 eV a cell above or below the first in 3 of 78 plain overlayers, and in 33 of 76 rebuilt layers. Those 33 differed by a median 3% of the mean reaction energy (0.04 eV), and four by over 10%. On the same structures and one k-point, VASP differed from our DFT code by a mean 0.7% in both 173 reaction energies (0.01 eV) and 100 removal energies (0.03 eV).", "lowest_structure_in_r²SCAN+rVV10": "The added atoms lie on the surface, and break none of its back bonds.", "reaction_energies_eV (negative is downhill)": [{"reaction": "1/2 H₂(g) → H(surface)", "mean_from_the_starting_surface": {"r²SCAN+rVV10": -0.83, "RPBE": -0.58, "rev-vdW-DF2": -0.71}, "methods_on_its_sign": "they agree", "mean_from_9_to_12_in_the_cell": {"r²SCAN+rVV10": -0.76, "RPBE": -0.51, "rev-vdW-DF2": -0.66}}, {"reaction": "H(g) → H(surface)", "mean_from_the_starting_surface": {"r²SCAN+rVV10": -3.16, "RPBE": -2.86, "rev-vdW-DF2": -3.14}, "methods_on_its_sign": "they agree"}], "taking_off_an_atom": {"about": "The energy to take one atom of the surface into the gas, alone or with ligands from within 5 Å. PET-MAD-S ranked up to 12 unlike atoms that have enough within that reach, mostly with only their own and the nearest others, and DFT relaxed what the easiest of those left behind. That had no further search, so each value is an upper bound on its reaction's energy in this cell. A lone atom was taken from a modified site. Bonds and moves are net changes, since a like atom can drop into the hole. Only these products were tried.", "from_this_surface": [{"leaves_as": "W(g)", "its_unpaired_electrons_in_r²SCAN+rVV10": 6, "energy_eV": {"r²SCAN+rVV10": 9.8, "RPBE": 8.79, "rev-vdW-DF2": 10.02}, "methods_on_the_sign": "they agree", "bonds_cut": {"W–W": 6, "W–H": 3}, "atoms_tried": 1, "largest_move_of_the_rest_Å": 0.31}], "from_the_starting_surface": [{"leaves_as": "W(g)", "its_unpaired_electrons_in_r²SCAN+rVV10": 6, "energy_eV": {"r²SCAN+rVV10": 10.45, "RPBE": 9.5, "rev-vdW-DF2": 10.59}, "methods_on_the_sign": "they agree", "bonds_cut": {"W–W": 6}, "atoms_tried": 1, "largest_move_of_the_rest_Å": 0.06}]}, "the_modified_layer": {"about": "All in r²SCAN+rVV10, as means over each group. For the surface's own atoms, two numbers are the values before and after the modification. Bonds are judged by distance. A back bond joins two of the starting surface's atoms, other than H and terminal groups, and counts as broken once it's 25% longer or another atom has gone into it. ICOHP (more negative for a stronger covalent bond, and not a bond energy) and the bond order ICOBI come from our DFT code's own, still provisional projection, and compare only between bonds of the same elements. Bader's charges are left out where their basins are in doubt. Löwdin's depend on the projection, and show only trends.", "added_atoms": [{"atoms": "12 H, bonded to 3 W", "height_over_those_Å": 1.09, "Bader_charge_e": -0.47, "Löwdin_charge_e": -0.21, "H–W": {"length_Å": 1.991, "range_Å": [1.89, 2.04], "ICOHP_eV": -1.66, "ICOBI": 0.22}}], "lowest_and_highest_added_atom_over_the_starting_top_Å": [1.13, 1.13], "mean_distance_to_the_nearest_like_added_atom_Å": {"H": 2.74}, "the_surface's_atoms": [{"atoms": "12 W, bonded to 3 H of the added atoms", "rise_Å": 0.04, "Bader_charge_e": [-0.07, 0.4], "change_of_Löwdin_charge_e": 0.15, "back_bonds_an_atom": {"before": 6.0, "kept": 6.0}, "kept_back_bonds": {"to": "W", "length_Å": [2.717, 2.728], "ICOHP_eV": [-2.6, -2.33], "ICOBI": [0.621, 0.532]}}], "broken_back_bonds_in_the_cell": 0}, "levels_eV": {"work_function_before_and_after": {"r²SCAN+rVV10": [4.93, 4.41], "RPBE": [4.64, 4.23], "rev-vdW-DF2": [5.0, 4.61]}, "its_change": {"r²SCAN+rVV10": -0.53, "RPBE": -0.41, "rev-vdW-DF2": -0.39}}, "other_structures": {"others_that_r²SCAN+rVV10_relaxed_to_within_0.01_to_0.2_eV_a_cell": 0, "some_with_other_sites_or_bonds (which needn't be the next lowest)": [{"r²SCAN+rVV10_energy_above_this_one_eV_a_cell": 1.63, "added_atoms": "11 H bonded to 3 W; 1 H bonded to 4 W, with at least one of those over 0.6 Å above it. Broken bonds of the surface's own: 0."}]}, "structure": {"about": "Relaxed in r²SCAN+rVV10, in Cartesian Å, and without its 36 deepest atoms.", "cell": [[10.485, 0.0, 0.0], [-3.813, 8.088, 0.0], [0.0, 0.0, 28.0]], "added": ["H 0.74 2.13 12.00", "H 3.12 0.78 12.00", "H 1.69 7.52 12.00", "H 4.08 6.17 12.00", "H 8.84 3.48 12.00", "H 6.46 4.83 12.00", "H 5.98 2.13 12.00", "H 1.22 4.83 12.00", "H 3.60 3.48 12.00", "H 6.94 7.52 12.00", "H -1.16 6.17 12.00", "H 8.37 0.78 12.00"], "others": ["W 1.40 0.73 10.91", "W 2.36 6.12 10.91", "W -0.03 7.47 10.91", "W -0.98 2.08 10.91", "W 7.12 3.43 10.91", "W 1.88 3.43 10.91", "W 4.74 4.77 10.91", "W -2.88 6.12 10.91", "W -0.50 4.77 10.91", "W 6.65 0.73 10.91", "W 5.22 7.47 10.91", "W 4.26 2.08 10.91", "W 0.00 0.01 8.71", "W 5.71 2.71 8.71", "W -1.91 4.05 8.71", "W 2.85 1.36 8.71", "W 0.47 2.71 8.71", "W 3.33 4.05 8.71", "W 3.81 6.75 8.71", "W 8.10 1.36 8.71", "W 6.19 5.40 8.71", "W -1.43 6.75 8.71", "W 5.24 0.01 8.71", "W 0.95 5.40 8.71"]}, "run_times": ["r²SCAN+rVV10 relaxation of the starting surface in our DFT code, with other functionals' single points (60 atoms): 1,754 s on 16 vCPUs (AMD EPYC).", "r²SCAN+rVV10 relaxations of a gas in our DFT code, with other functionals' single points, 3 runs (1 to 2 atoms): 29 to 565 s each on 8 vCPUs (AMD EPYC).", "relaxations with the treatment undone, on the learned potential PET-MAD-S (1.6): 24 s on 32 vCPUs (AMD EPYC).", "r²SCAN+rVV10 relaxations of the surfaces that products leave behind, in our DFT code, with other functionals' single points, 2 runs (59 to 71 atoms): 633 to 1,335 s each on 32 vCPUs (AMD EPYC).", "basin hopping on the learned potentials PET-MAD-XS and PET-MAD-S (1.6), 2 runs (72 atoms): 1,190 to 1,212 s each on 16 vCPUs (Intel Xeon).", "r²SCAN+rVV10 relaxations of a coverage's candidates in our DFT code, with other functionals' single points (72 atoms): 2,997 s on 32 vCPUs (AMD EPYC).", "relaxations with a learned potential, and not DFT (72 atoms): 1 s on one shared H100."]}